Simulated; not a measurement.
{"formula": "Ir5ZnAl4", "space_group": "P4/mmm", "property": "optical response and colour of a metal", "method": {"name": "r²SCAN", "program": "dft", "known_error": "In our tests on 21 metals, its reflectance near 633 nm missed the measured one by 4 percentage points in the median, but by 19 to 28 in copper, TiN and AuAl₂, and in an earlier test by 38 in VN."}, "notes": ["The spectrum is that of independent particles, without local fields or spin–orbit coupling. The free electrons' damping isn't calculated, but taken as 0.1 eV. The transitions between bands are smeared by 0.1 eV, and their lifetimes, which would smooth peaks and dips, are left out.", "A reflectance is a flat surface's at normal incidence, and the colour is that of its mirror reflection in daylight. They and ε are means over polarisations. The film is free-standing and has that mean ε, and the sunlight is AM1.5G. The sphere is far smaller than the wavelength, and a value for a range is a mean over photon energy.", "The lowest plasmon is taken as the first energy at which ε₁ rises through zero with an ε₂ under 2, or under 5 if that zero is sharp. The strongest peak of energy loss can lie far higher. Over 8 eV ε₁ often grazes zero, so the plasmon can be many eV wide, and another zero could have counted. Its energy hasn't been tested against measurement."], "structure": {"cell": {"a": 2.991, "c": 14.986}, "sites": [["Ir", "1a", 0, 0, 0], ["Ir", "2g", 0, 0, 0.1988], ["Ir", "2g", 0, 0, 0.3966], ["Zn", "1d", 0.5, 0.5, 0.5], ["Al", "2h", 0.5, 0.5, 0.1008], ["Al", "2h", 0.5, 0.5, 0.3029]], "relaxed_in": "r²SCAN", "starting_structure": "a calculated one from the Alexandria database"}, "values": {"unscreened_plasma_energy_of_free_electrons_eV": 4.95, "least_unscreened_plasma_energy_over_polarisations_eV": 4.61, "polarisation_of_plasmon_and_onset": "none, as they are those of the mean ε", "lowest_plasmon_eV": 23.88, "interband_onset_eV": null, "reflectance_percent": {"450 nm": 41, "550 nm": 45, "633 nm": 48, "650 nm": 48}, "permittivity_at_633_nm": {"ε1": 1.5, "ε2": 15}, "interband_ε2": {"0.5 eV": 43, "0.75 eV": 21, "1 eV": 15, "1.25 eV": 19, "1.5 eV": 19, "2 eV": 15, "3 eV": 12, "5 eV": 7.6}, "colour_CIELAB": {"L*": 73, "a*": 2, "b*": 5, "C*": 5}, "sunlight_absorbed_by_an_opaque_piece_percent": 47, "daylight_through_a_10_nm_film_percent": 32, "width_of_hyperbolic_range_eV": 0.0, "absorption_of_a_small_sphere_in_water_um2_per_um3": {"400 to 700 nm": 16, "700 to 1350 nm": 7.4}, "mean_interband_ε2_from_800_to_2500_nm": 21}, "ground_state": {"method": "r²SCAN", "program": "dft", "energy_above_hull_meV_per_atom": 6, "magnetic_order": "none"}, "notes_on_the_results": {"notes": ["The free electrons' plasma energy is 4.95 eV (5.1 across c and 4.6 along c). The mean ε₁ first rises through zero at 1.44 eV, but with an ε₂ of 20 that is too damped to count as a plasmon. The lowest zero that is sharp, or has little loss, is the plasmon at 23.88 eV.", "Up to 8 eV, the mean ε₂ of the transitions between bands has local peaks of 19 at 1.4 eV and 9.6 at 7.4 eV. It is already over 1 at 0.3 eV, the lowest energy that is looked at, so no onset is given. A clear window, in which it stays under 1 just above the plasmon, is looked for only where the plasmon lies under 5 eV.", "The absorption of a small sphere of it in water has no strong, clear peak between 0.5 and 5 eV, but rises to 55 μm² per μm³ by 5 eV. The sphere's plasmon needs ε₁ near −3.5 and a small ε₂.", "From 1.15 eV to 1.50 eV, ε₁ is negative for one polarisation and positive for another. But to count as hyperbolic it has to be larger in size than ε₂ in both, and no such range is 0.05 eV wide. Within that stretch it comes nearest at 1.24 eV, where ε is −1.3 + 20i across c and 1.3 + 21i along c."]}, "run_times": {"this_property": ["r²SCAN single point with independent-particle optics (10 atoms, 400 k-points, 123 bands, k·p interpolation between the k-points): 77 s on 4 vCPUs (AMD EPYC)."]}}